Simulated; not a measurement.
{"formula": "MgRh5In4", "space_group": "P4/mmm", "property": "plasma frequency and Fermi velocity", "method": {"name": "r²SCAN", "program": "The DFT code and BoltzTraP2 26.3.1", "known_error": "In our tests on 28 metals, its plasma frequencies missed the measured ones by 13% in the median and were mostly too high, most of all in the magnets Fe and FeSn, at 1.7 and 2.6 times the measured."}, "notes": ["BoltzTraP2 interpolated the bands from 840 irreducible k-points. The sums over the Fermi surface are at 300 K, without spin–orbit coupling. The plasma frequency is Drude's, unscreened. All electrons are taken to have one mean free path λ, which isn't calculated. Correlations that make electrons heavier are left out."], "values": {"plasma_frequency_eV": 4.37, "rms_fermi_velocity_1e5_m_per_s": 7.41, "resistivity_times_mean_free_path_1e-16_ohm_m2": 22.1, "lowest_plasma_frequency_eV": 3.84, "highest_plasma_frequency_eV": 4.61, "resistivity_times_mean_free_path_along_best_axis_1e-16_ohm_m2": 19.8, "resistivity_times_mean_free_path_along_worst_axis_1e-16_ohm_m2": 28.7}, "structure": {"cell": {"a": 3.189, "c": 15.844}, "sites": [["Mg", "1a", 0, 0, 0], ["Rh", "1d", 0.5, 0.5, 0.5], ["Rh", "2h", 0.5, 0.5, 0.0974], ["Rh", "2h", 0.5, 0.5, 0.2981], ["In", "2g", 0, 0, 0.1936], ["In", "2g", 0, 0, 0.3981]], "relaxed_in": "r²SCAN", "starting_structure": "a calculated one from the Alexandria database"}, "ground_state": {"method": "r²SCAN", "program": "dft", "energy_above_hull_meV_per_atom": 30, "magnetic_order": "none"}, "notes_on_the_results": {"notes": ["The plasma frequency is 4.61 eV in the ab plane and 3.84 along c, with a root mean square of 4.37. On their own k-mesh, these sums have 0.21 states per eV and atom at the Fermi level.", "The resistivity times λ is 19.8 × 10⁻¹⁶ Ω m² in the ab plane and 28.7 along c, with a harmonic mean of 22.1."]}, "run_times": {"this_property": ["r²SCAN single point with band energies (10 atoms, 288 k-points, bands at 63 k-points): 16 s on 4 vCPUs (Intel Xeon).", "r²SCAN single point with band energies, 6 runs (10 atoms, 288 k-points): from 8 s (bands at 144 k-points) to 23 s (bands at 840 k-points) on 16 vCPUs (AMD EPYC), summing to 99 s.", "BoltzTraP2, band interpolation and Boltzmann transport, 4 runs (10 atoms, 12 bands): from 9 s (330 irreducible k-points) to 15 s (840 irreducible k-points) on 4 vCPUs (AMD EPYC), summing to 44 s.", "Together these used 30 vCPU-minutes."]}}